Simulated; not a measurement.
{"formula": "Zr2IrAs", "space_group": "P2_1/m", "property": "Mössbauer parameters", "of": {"nucleus": "193Ir"}, "method": {"name": "r²SCAN", "program": "dft", "known_error": "These runs use's own PAW data, which differ from the ground state's."}, "notes": ["Spin–orbit coupling is left out, which can move the gradients at and beside Ir. In our tests it moved some heavy elements' by next to nothing, and Bi's in Bi₂Se₃ by over half."], "values": {"sites": {"Ir": {"isomer_shift_mm_per_s": 2.08, "quadrupole_splitting_mm_per_s": -2.69, "Vzz_1e21_V_per_m2": -16.2, "asymmetry": 0.7, "Vzz_axis": "at 87° to its shortest bond (to As)"}}}, "structure": {"cell": {"a": 5.413, "b": 3.895, "c": 7.704, "beta": 109.44}, "sites": [["Zr", "2e", 0.1934, 0.25, 0.4164], ["Zr", "2e", 0.7344, 0.25, 0.939], ["Ir", "2e", 0.1242, 0.25, 0.7938], ["As", "2e", 0.617, 0.25, 0.2968]], "relaxed_in": "r²SCAN", "starting_structure": "a calculated one from the Alexandria database"}, "ground_state": {"method": "r²SCAN", "program": "dft", "energy_above_hull_meV_per_atom": 55, "magnetic_order": "none"}, "notes_on_the_results": {"notes": ["The parameters are for atoms at rest. Velocities are for the γ ray of 73 keV. The splitting has the sign of eQVzz, for the ground level's tabulated quadrupole moment Q of +751 mb (Stone, IAEA, INDC(NDS)-0833, 2021).", "By Löwdin's projections in the DFT code, Ir's d orbitals hold 7.97 electrons, and dxy + dx²−y² − (dxz + dyz)/2 − dz² is −0.07, with z along the axis of Vzz. These counts move charge from anions to cations, so they compare only between sites with like neighbours, and to about 0.03 electron. A positive imbalance makes Vzz more positive, but uneven p orbitals, which aren't counted, often outweigh it.", "The isomer shift is against Ir metal, from the density at the nucleus by a straight line that is fitted to the measured shifts of 7 sites. So few sites make the known error itself unsure, and five of them are complex ions, which we calculated in salts of our own choice."]}, "run_times": {"this_property": ["r²SCAN single point with electric field gradients (8 atoms, 2,574 k-points): 87 s on 16 vCPUs (Intel Xeon).", "r²SCAN single point with electric field gradients on a coarser k-mesh as a check (8 atoms, 1,120 k-points): 2.6 min on 4 vCPUs (Intel Xeon).", "r²SCAN single point (8 atoms, 616 k-points): 14 s on 16 vCPUs (AMD EPYC).", "Together these used 37 vCPU-minutes."]}}